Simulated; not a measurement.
{"formula": "YPdPtAu", "space_group": "Pmmm", "property": "electric field gradients and quadrupole couplings", "method": {"name": "r²SCAN", "program": "our DFT code", "known_error": "These runs use's own PAW data, which differ from the ground state's."}, "notes": ["The gradients are for atoms at rest. Vzz is the tensor's principal value of largest size. A coupling is the size of eQVzz/h, for the isotope's tabulated quadrupole moment Q (Stone, IAEA, INDC(NDS)-0833, 2021).", "Spin–orbit coupling is left out, which can move the gradients at and beside Pt and Au. In our tests it moved some heavy elements' by next to nothing, and Bi's in Bi₂Se₃ by over half.", "We haven't compared a gradient at Pt with measurement, so the known error doesn't cover it."], "caution": "Some of these results are doubtful; see the notes after them.", "values": {"sites": {"Y": {"Vzz_1e21_V_per_m2": -2.6, "asymmetry": 0.74}, "Pd": {"Vzz_1e21_V_per_m2": -8.44, "asymmetry": 0.18, "isotope": "105Pd", "quadrupole_coupling_size_MHz": 135, "highest_NQR_line_MHz": 40.2}, "Pt": {"Vzz_1e21_V_per_m2": -14.4, "asymmetry": 0.26}, "Au": {"Vzz_1e21_V_per_m2": -12.3, "asymmetry": 0.96, "Vzz_axis": "along a", "isotope": "197Au", "quadrupole_coupling_size_MHz": 163, "highest_NQR_line_MHz": 93.0}}}, "structure": {"cell": {"a": 4.004, "b": 4.199, "c": 4.234}, "sites": [["Y", "1a", 0, 0, 0], ["Pd", "1f", 0.5, 0.5, 0], ["Pt", "1d", 0.5, 0, 0.5], ["Au", "1g", 0, 0.5, 0.5]], "relaxed_in": "r²SCAN", "starting_structure": "a calculated one from the Alexandria database"}, "ground_state": {"method": "r²SCAN", "program": "our DFT code", "energy_above_hull_meV_per_atom": 0, "magnetic_order": "none"}, "notes_on_the_results": {"notes": ["By Löwdin's projections in our DFT code, Au's d orbitals hold 9.60 electrons, and dxy + dx²−y² − (dxz + dyz)/2 − dz² is −0.02, with z along the axis of Vzz. These counts move charge from anions to cations, so they compare only between sites with like neighbours, and to about 0.03 electron. A positive imbalance makes Vzz more positive, but uneven p orbitals, which aren't counted, often outweigh it.", "The gradient at Pd and Pt is what is left of large parts that cancel. In our repeats of gradients over 0.3 × 10²¹ V/m² that passed our other checks, our DFT code's and VASP's sizes differed by over a quarter at 3 of 36 sites of Pd.", "The gradient at Au is less sure than the known error says. Those of linear gold(I) were 11 to 38% too small, and those of square-planar gold(III) up to 1.9 mm/s off, most of all where the measured one is near zero.", "At Y, Pd and Pt, a coarser mesh of k-points may change the gradient by up to a quarter, or by 0.04 × 10²¹ V/m² where it is small.", "Where the asymmetry is near 1, Vzz's sign and axis say little."]}, "run_times": {"this_property": ["Our DFT code, r²SCAN single point with electric field gradients (4 atoms, 13,680 k-points): 2.3 min on 4 vCPUs (Intel Xeon).", "Our DFT code, r²SCAN single point with electric field gradients on a coarser k-mesh as a check (4 atoms, 5,460 k-points): 98 s on 4 vCPUs (Intel Xeon).", "Our DFT code, r²SCAN single point (4 atoms, 2,904 k-points): 34 s on 4 vCPUs (AMD EPYC).", "Together these used 18 vCPU-minutes."]}}